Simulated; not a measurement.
{"formula": "Ba3Al2PuO8", "space_group": "P-3m1", "property": "Bader charges", "method": {"name": "r²SCAN+U (U = 1 eV on Pu), with Bader's analysis of the density", "program": "our DFT code", "known_error": "In our tests on over 100 crystals, our DFT code's and VASP's mean charges of an element differed by 0.01 e in the median, and by about 0.3 e at most, in perchlorates, where our DFT code's match a calculation with all the electrons."}, "notes": ["Sites are numbered by element in the order of the structure's list, and are given only where an element's atoms differ by 0.05 e or more.", "A Bader charge is not an oxidation state: in a salt it's usually smaller, and in an alloy it also counts how the atoms share the space.", "Our own script averages the atoms' charges, and gives any maximum of the density on a bond between two like atoms of a non-metal or metalloid to those atoms.", "The values leave out spin–orbit coupling.", "The remaining notes are on the crystal's structure and ground state.", "r²SCAN+U can choose the wrong magnetic order, or give one to a crystal that really has none."], "caution": "The crystal's structure or ground state is in some doubt; see the notes after the results.", "structure": {"cell": {"a": 5.874, "c": 7.526}, "sites": [["Ba", "1a", 0, 0, 0], ["Ba", "2d", "1/3", "2/3", 0.3194], ["Al", "2d", "1/3", "2/3", 0.7784], ["Pu", "1b", 0, 0, 0.5], ["O", "2d", "1/3", "2/3", 0.0051], ["O", "6i", 0.1727, 0.8273, 0.6818]], "relaxed_in": "r²SCAN+U (U = 1 eV on Pu)", "starting_structure": "a calculated one from the Alexandria database"}, "values": {"mean_charges_e": {"Ba": 1.57, "Al": 2.54, "Pu": 2.44, "O": -1.53}, "charges_of_unlike_sites_e": {"Ba1": 1.63, "Ba2": 1.54, "O1": -1.59, "O2": -1.51}, "mean_basin_volumes_Å3": {"Ba": 24.2, "Al": 3.6, "Pu": 15.4, "O": 16.2}}, "ground_state": {"method": "r²SCAN+U", "program": "our DFT code", "energy_above_hull_meV_per_atom": 58, "magnetic_order": "ferromagnetic", "kind_of_order_is_decided_in_this_method": false}, "notes_on_the_results": {"notes": ["The remaining notes are on the crystal's structure and ground state.", "The ground state's moments on plutonium are the spins alone, without the orbital moments that spin–orbit coupling brings. The real moments on plutonium, and their order, may be quite different, or they may vanish.", "The magnetic order is undecided, since the lowest states are too close to rank with confidence.", "The gap depends on the order: in r²SCAN+U and on the same k-points, another state, with opposed spins and no net moment, has a gap that is 0.09 eV wider."]}, "run_times": {"this_property": ["Our DFT code, r²SCAN+U single point with Bader charges (14 atoms, 288 k-points, spin-polarised): 27 s on 16 vCPUs (Intel Xeon)."]}}